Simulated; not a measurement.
{"formula": "MgZn(SO4)2", "space_group": "P2_1/c", "property": "refractive index and optical absorption", "method": {"name": "r²SCAN by independent particles, moved to HSE06's gap, without excitons, local fields, phonons or spin–orbit coupling", "program": "dft", "known_error": "In our tests on 54 crystals with direct gaps over 1.2 eV, it missed the refractive index measured below the gap by 3% on average, while Abbe numbers were about a quarter too high, and absorption near the edge was often only half the measured."}, "notes": ["The onsets share the error of HSE06's gap. In our tests on 19 crystals other than halides to which it gave over 6 eV, HSE06 missed the measured gap, mostly an edge of absorption, by 0.65 eV on average, and was usually too narrow.", "The remaining notes are on the crystal's structure and ground state.", "The gap in r²SCAN is typically 20 to 30% too narrow, by our tests."], "structure": {"cell": {"a": 4.77, "b": 8.606, "c": 8.081, "beta": 124.26}, "sites": [["Mg", "2a", 0, 0, 0], ["Zn", "2d", 0.5, 0, 0.5], ["S", "4e", 0.2817, 0.1784, 0.7535], ["O", "4e", -0.0063, 0.1248, 0.7611], ["O", "4e", 0.2334, 0.1218, 0.5674], ["O", "4e", 0.2898, 0.1473, 0.2461], ["O", "4e", 0.399, 0.6276, 0.5671]], "relaxed_in": "r²SCAN", "starting_structure": "a guess, made by putting other elements into another crystal's structure, and relaxing or resizing it with learned potentials"}, "values": {"refractive_index_at_long_wavelengths": 1.63, "electronic_permittivity": 2.66, "refractive_index_at_589_nm": 1.64, "refractive_index_at_589_nm_by_polarisation": {"along b": 1.63, "along a": 1.64, "perpendicular to the ab plane": 1.65}, "birefringence_at_long_wavelengths": 0.017, "birefringence_at_589_nm": 0.018, "abbe_number": 82, "onset_of_direct_absorption_at_1_per_μm_eV": 7.71, "onset_above_band_gap_eV": 0.83, "onset_of_direct_absorption_at_10_per_μm_eV": 8.28, "direct_absorption_at_589_nm_per_μm": 0, "efficiency_of_an_ideal_solar_cell_0.5_μm_thick_by_direct_absorption_percent": 0.0}, "ground_state": {"method": "r²SCAN", "program": "dft", "energy_above_hull_meV_per_atom": 2, "magnetic_order": "none"}, "notes_on_the_results": {"notes": ["Every transition is moved up by 1.32 eV, which makes the least direct gap 6.95 eV, as in HSE06. The band gap in HSE06 is 6.88 eV, and without phonons nothing is absorbed between the two.", "The transition across r²SCAN's least direct gap, at Γ, is forbidden or nearly so: its Kane energy 2|p|²/m is under 0.01 eV. The first transition at that point whose mean Kane energy is 1 eV or more lies 1.69 eV higher.", "Direct absorption that is under 1 per μm, but can still matter in a thick piece, begins at the least direct gap of 6.95 eV.", "Some polarisation reaches 1 per μm at 7.52 eV, and at 7.97 eV all of them do, a spread of 0.44 eV. The first polarisation lies along b and the last nearly perpendicular to the ab plane, 90° apart.", "Up to 14 eV, the mean ε₂, smoothed, has peaks of 0.99 at 9.0 eV and 4.7 at 11.7 eV."]}, "run_times": {"this_property": ["HSE06 single point with band energies (24 atoms, 24 k-points, bands at 5 k-points): 36 s on 16 vCPUs (AMD EPYC).", "r²SCAN single point with independent-particle optics, 2 runs (24 atoms, 72 k-points): 27 s (1 k-point for the optics, 45 empty bands) and 8.1 min (68 empty bands) on 4 vCPUs (AMD EPYC).", "Together these used 44 vCPU-minutes."]}}